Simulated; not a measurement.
{"material": "amorphous SiO₂/largely crystalline HfO₂ with an oxide layer of 75% Sc and 25% Gd", "family": "dipole layers between amorphous silica and largely crystalline hafnia", "design": {"dopant": "Sc", "codopant": "Gd", "share": 25}, "added_cations_1e14_per_cm2": {"Gd": 1.81, "Sc": 5.44}, "method": "Learned potentials made this structure. NEP89 quenched the two films, and PET-MAD relaxed them, and then, with every mass set to 25 u, melted the middle of the stack at 5000 K, held it at 3200 K for 4.5 ps, cooled it to 1400 K in 9 ps and then to 100 K, and relaxed it. r²SCAN in VASP at 420 eV (PAW, Γ point, dipole correction) then relaxed it for up to 12 steps, towards 0.12 eV/Å. Atoms tagged 0 stayed where the potentials put them, and those tagged 2 moved as one body. A threshold shift is the vacuum step of a blank, which is the same stack with a layer of HfO₂, less this stack's. The learned potential is poor for open 4f shells, so it melted Y in place of Gd, and only the DFT relaxation tells the two apart. There Gd is trivalent, with its 4f electrons held in the core, so their levels are left out of the gap. Our DFT code has no PAW file of Eu, Gd or Yb with 4f in the core, so VASP calculated these cells. The undoped ones are our DFT code's.", "check_against_measurements": "This method missed its check: for six elements, differences between mean shifts were 0.32 V off, where 0.25 was allowed and predicting no change gives 0.44. That supports a large change's direction, and not its size. The other quantities are unchecked. Measured with Gd alone, in other stacks: about −0.35 V from a cap of unknown dose, though +0.11 V without the gate's silicon overlayer (Caraveo-Frescas et al., Applied Physics Letters, 2012). Measured with Sc alone, in other stacks: −0.05 V for a whole film of its oxide, with fixed charge taken out (Adachi et al., ECS Transactions 11(4), 157, 2007).", "limits": "There is no silicon channel, gate metal or fixed charge, and the layer was put at the interface by hand. The potentials have no explicit long-range electrostatics. PET-MAD's energies favour large dipoles more than r²SCAN's do, so it probably exaggerates differences between layers. The slab's free faces can set its gap. The melt's height is fixed by an assumed volume for each oxide, which the added thickness mostly repeats.", "note": "This is one small glass. Its step scatters from glass to glass by 0.6 to 1.2 V, depending on the layer, so only the mean of many is a prediction. A state's shares are of its weight inside VASP's PAW spheres, and another division would give other shares.", "zero_of_the_shifts": "The blank only adds HfO₂ to HfO₂, which should shift nothing, yet its vacuum step lies 0.26 ± 0.05 V from that of the stack with no layer, for an unknown cause. So the zero of these shifts is unsure by about that much, and those from the blank were mostly more negative than the measured ones.", "threshold_shift_of_all_cells_V": {"mean": -0.302, "standard_error": 0.073, "cells": 128, "mean_from_the_stack_with_no_layer": -0.037}, "r2SCAN": {"vacuum_step_hafnia_less_silica_eV": -2.181, "slab_gap_eV": 3.469, "highest_filled_state_shares": {"Si": 0.01, "O": 0.96, "Hf": 0.0, "Sc": 0.04, "Gd": 0.0}, "lowest_empty_state_shares": {"Si": 0.0, "O": 0.17, "Hf": 0.82, "Sc": 0.01, "Gd": 0.0}, "threshold_shift_V": 0.641, "largest_force_left_eV_per_angstrom": 0.313, "dopants": {"Gd": {"effective_coordination_number": 6.51, "oxygen_bond_angstrom": 2.325, "share_of_its_oxygens_on_Si": 0.4, "share_of_its_oxygens_on_Hf": 0.67}, "Sc": {"effective_coordination_number": 4.33, "oxygen_bond_angstrom": 2.04, "share_of_its_oxygens_on_Si": 0.6, "share_of_its_oxygens_on_Hf": 0.56}}, "Si_O_Si_bridges": 39, "oxygens_on_one_Si": 18, "O_O_bonds": 0}, "structure_from_the_learned_potentials": {"cell_angstrom": [10.5, 10.5, 29.0], "elements": "Si O Si O O O O Si Si Si O Si Si O O O O O Si O O O Si Si O O Si O O Si Si O Si O O O O O Si O O Si O O O O O Si Si O O O O Si Si O O O O O O Si Si O O O O Si O Si O O O Hf Hf O Hf Hf O Hf Hf O O O O O O O O O Hf Hf Hf O O O O O O O Hf Hf Hf Hf O O O O Hf O O O Hf O O Hf O O O O O Hf O O O O O Hf O O O O Hf O Hf Hf Hf Hf O O O O O Hf O O O O O O Sc Sc Gd Sc O O Sc O Gd O Sc O O Sc", "tags": "11111001000011011001110101010110000100111000010100101100000111001011101122211121121121111122211112121112121211111212221211212212111211111211122111111111111111111111", "positions_angstrom": [[5.978, 6.156, 9.427], [0.382, 10.4, 12.369], [0.903, 5.864, 12.903], [1.881, 4.75, 13.583], [7.284, 0.285, 10.021], [4.228, 0.771, 6.096], [3.615, 0.023, 8.45], [10.173, 6.238, 10.246], [8.544, 1.323, 6.212], [1.654, 8.799, 6.716], [7.317, 7.693, 6.193], [6.32, 3.353, 6.248], [4.754, 9.335, 12.94], [6.981, 2.958, 10.252], [10.498, 6.438, 8.637], [6.285, 6.358, 10.989], [10.162, 7.741, 10.868], [3.289, 8.769, 6.547], [4.272, 9.977, 7.065], [7.933, 9.341, 12.228], [10.223, 2.306, 11.261], [8.988, 1.71, 14.823], [1.027, 1.058, 5.927], [5.748, 3.146, 9.254], [3.034, 5.487, 8.113], [4.291, 2.659, 9.868], [7.544, 6.204, 6.836], [7.778, 1.409, 12.401], [8.376, 9.32, 8.076], [2.357, 3.209, 13.392], [6.34, 6.524, 12.554], [3.107, 3.1, 7.222], [0.102, 6.146, 7.057], [7.594, 2.522, 5.663], [7.888, 10.376, 5.796], [7.884, 6.646, 12.943], [9.104, 5.886, 6.528], [1.35, 9.315, 8.258], [3.009, 3.548, 10.392], [9.824, 0.064, 9.921], [2.321, 7.404, 10.031], [2.081, 4.222, 7.757], [1.308, 1.248, 7.533], [0.946, 4.78, 6.75], [2.177, 1.953, 5.149], [8.9, 5.248, 10.355], [8.712, 1.345, 7.856], [7.16, 0.073, 11.634], [7.343, 9.203, 6.796], [6.665, 4.953, 6.255], [5.937, 5.253, 13.474], [1.139, 9.95, 5.669], [5.605, 10.405, 12.086], [3.316, 6.298, 9.496], [8.544, 0.18, 8.98], [5.803, 9.532, 7.188], [6.145, 2.661, 7.726], [0.892, 7.412, 6.408], [7.179, 6.339, 8.414], [5.485, 7.815, 13.165], [1.783, 3.583, 9.274], [0.254, 0.837, 10.998], [2.012, 0.276, 8.644], [4.918, 3.121, 5.411], [4.704, 7.112, 9.193], [10.025, 1.533, 5.567], [1.721, 0.582, 10.221], [7.781, 2.219, 13.801], [3.425, 5.109, 10.655], [3.613, 2.255, 5.922], [5.467, 4.704, 9.059], [4.885, 9.684, 14.583], [2.09, 9.63, 22.002], [9.096, 7.958, 23.132], [0.357, 5.522, 21.524], [7.513, 7.235, 15.411], [9.121, 2.6, 20.86], [8.194, 5.343, 14.59], [9.106, 4.532, 22.03], [3.934, 5.839, 17.499], [5.824, 7.765, 19.403], [7.347, 6.713, 23.26], [2.102, 1.737, 18.844], [7.409, 1.161, 20.741], [5.595, 1.566, 22.707], [5.28, 7.515, 17.473], [7.486, 8.886, 19.678], [3.791, 6.763, 19.539], [0.944, 3.609, 17.164], [5.598, 2.064, 18.896], [3.838, 0.231, 22.539], [7.339, 0.23, 22.551], [5.594, 7.967, 23.126], [5.235, 9.72, 18.987], [3.809, 3.659, 20.499], [1.397, 2.21, 14.319], [10.039, 5.974, 13.804], [3.849, 9.153, 23.842], [0.306, 8.863, 19.76], [9.097, 1.562, 22.722], [0.487, 0.244, 18.74], [9.509, 2.552, 16.84], [3.867, 0.608, 18.712], [3.857, 5.525, 21.523], [8.922, 4.172, 18.244], [2.096, 1.566, 22.705], [7.419, 6.36, 19.584], [2.086, 7.059, 21.326], [6.881, 3.821, 18.052], [3.862, 1.123, 20.722], [2.406, 9.573, 18.581], [4.439, 6.278, 15.533], [2.09, 2.612, 20.892], [5.607, 4.539, 22.019], [9.437, 1.699, 18.822], [0.336, 0.228, 22.55], [5.587, 7.058, 21.32], [3.847, 6.711, 23.263], [6.763, 4.521, 16.085], [0.342, 9.148, 23.851], [2.565, 2.885, 11.832], [5.676, 7.917, 15.536], [7.336, 9.151, 23.851], [1.923, 6.454, 17.638], [2.106, 4.536, 22.021], [0.347, 6.707, 23.269], [7.332, 3.641, 20.328], [7.362, 5.523, 21.522], [0.368, 3.596, 20.5], [9.871, 9.3, 14.854], [0.556, 1.081, 16.598], [5.596, 9.631, 21.99], [2.386, 2.49, 16.272], [0.261, 6.192, 19.547], [10.466, 5.356, 17.575], [9.104, 7.793, 19.373], [5.564, 2.649, 20.92], [2.093, 7.962, 23.131], [3.627, 4.009, 16.692], [9.412, 7.106, 17.437], [0.398, 1.01, 20.7], [9.1, 7.055, 21.324], [9.09, 9.626, 22.005], [1.923, 7.675, 19.311], [6.33, 2.14, 14.505], [9.277, 9.716, 17.96], [3.3, 9.269, 12.378], [3.636, 2.982, 14.378], [5.358, 4.941, 18.543], [1.377, 7.412, 12.942], [8.609, 3.513, 11.156], [8.717, 8.717, 16.306], [9.5, 8.144, 12.896], [5.035, 4.354, 14.984], [3.914, 1.119, 16.703], [6.798, 9.677, 16.414], [0.107, 0.566, 14.374], [7.488, 2.045, 17.087], [7.338, 0.357, 18.661], [0.668, 5.416, 11.347], [1.739, 8.613, 11.371], [8.196, 3.716, 13.303], [9.491, 4.479, 15.877], [5.682, 0.727, 15.702]]}, "structure_after_r2SCAN": {"cell_angstrom": [10.5, 10.5, 29.0], "elements": "Si O Si O O O O Si Si Si O Si Si O O O O O Si O O O Si Si O O Si O O Si Si O Si O O O O O Si O O Si O O O O O Si Si O O O O Si Si O O O O O O Si Si O O O O Si O Si O O O Hf Hf O Hf Hf O Hf Hf O O O O O O O O O Hf Hf Hf O O O O O O O Hf Hf Hf Hf O O O O Hf O O O Hf O O Hf O O O O O Hf O O O O O Hf O O O O Hf O Hf Hf Hf Hf O O O O O Hf O O O O O O Sc Sc Gd Sc O O Sc O Gd O Sc O O Sc", "tags": "11111001000011011001110101010110000100111000010100101100000111001011101122211121121121111122211112121112121211111212221211212212111211111211122111111111111111111111", "positions_angstrom": [[5.936, 6.151, 9.355], [0.408, 10.603, 12.366], [1.004, 6.087, 12.869], [2.013, 4.966, 13.522], [7.304, 0.375, 10.048], [4.228, 0.771, 6.096], [3.615, 0.023, 8.45], [10.159, 6.336, 10.235], [8.544, 1.323, 6.212], [1.654, 8.799, 6.716], [7.317, 7.693, 6.193], [6.32, 3.353, 6.248], [4.732, 9.46, 12.642], [6.936, 3.053, 10.242], [10.498, 6.438, 8.637], [6.276, 6.281, 10.904], [10.168, 7.874, 10.783], [3.289, 8.769, 6.547], [4.272, 9.977, 7.065], [7.957, 9.618, 12.324], [10.213, 2.426, 11.152], [9.014, 2.026, 14.83], [1.027, 1.058, 5.927], [5.713, 3.177, 9.227], [3.034, 5.487, 8.113], [4.27, 2.684, 9.865], [7.544, 6.204, 6.836], [7.82, 1.684, 12.417], [8.376, 9.32, 8.076], [2.474, 3.408, 13.35], [6.491, 6.725, 12.384], [3.107, 3.1, 7.222], [0.102, 6.146, 7.057], [7.594, 2.522, 5.663], [7.888, 10.376, 5.796], [8.054, 6.873, 12.681], [9.104, 5.886, 6.528], [1.35, 9.315, 8.258], [2.989, 3.578, 10.374], [9.828, 0.102, 9.931], [2.22, 7.343, 9.9], [2.081, 4.222, 7.757], [1.308, 1.248, 7.533], [0.946, 4.78, 6.75], [2.177, 1.953, 5.149], [8.878, 5.361, 10.311], [8.712, 1.345, 7.856], [7.203, 0.334, 11.679], [7.343, 9.203, 6.796], [6.665, 4.953, 6.255], [6.148, 5.563, 13.461], [1.139, 9.95, 5.669], [5.656, 10.745, 12.236], [3.308, 6.298, 9.474], [8.544, 0.18, 8.98], [5.803, 9.532, 7.188], [6.145, 2.661, 7.726], [0.892, 7.412, 6.408], [7.179, 6.339, 8.414], [5.613, 8.045, 12.885], [1.76, 3.603, 9.267], [0.255, 0.955, 10.957], [2.012, 0.276, 8.644], [4.918, 3.121, 5.411], [4.679, 7.144, 9.184], [10.025, 1.533, 5.567], [1.714, 0.628, 10.198], [7.839, 2.542, 13.797], [3.425, 5.134, 10.651], [3.613, 2.255, 5.922], [5.397, 4.722, 8.949], [4.504, 9.711, 14.282], [2.085, 9.951, 21.7], [9.091, 8.279, 22.83], [0.352, 5.843, 21.222], [7.523, 7.649, 15.096], [9.112, 2.941, 20.572], [8.24, 5.708, 14.427], [9.1, 4.853, 21.727], [3.923, 6.154, 17.222], [5.779, 8.017, 19.08], [7.342, 7.034, 22.958], [2.165, 2.12, 18.466], [7.394, 1.48, 20.464], [5.589, 1.887, 22.404], [5.293, 7.808, 17.153], [7.428, 9.144, 19.299], [3.751, 7.12, 19.245], [0.949, 4.016, 17.038], [5.442, 2.205, 18.714], [3.832, 0.552, 22.237], [7.333, 0.551, 22.248], [5.588, 8.288, 22.823], [5.133, 9.908, 18.77], [3.801, 3.973, 20.237], [1.52, 2.499, 14.366], [10.176, 6.301, 13.832], [3.844, 9.474, 23.54], [0.261, 9.189, 19.483], [9.092, 1.883, 22.42], [0.454, 0.547, 18.476], [9.537, 2.983, 16.767], [3.874, 0.862, 18.464], [3.852, 5.846, 21.22], [9.138, 4.669, 18.176], [2.09, 1.887, 22.402], [7.448, 6.564, 19.225], [2.08, 7.38, 21.023], [7.115, 4.619, 17.909], [3.758, 1.417, 20.457], [2.32, 9.913, 18.332], [4.415, 6.526, 15.27], [2.09, 2.933, 20.625], [5.602, 4.86, 21.717], [9.481, 2.057, 18.665], [0.331, 0.549, 22.247], [5.582, 7.38, 21.018], [3.841, 7.032, 22.961], [6.832, 5.092, 15.96], [0.337, 9.469, 23.548], [2.487, 2.956, 11.803], [5.622, 8.164, 15.218], [7.331, 9.472, 23.548], [1.948, 6.846, 17.335], [2.101, 4.857, 21.718], [0.342, 7.028, 22.967], [7.315, 3.958, 20.065], [7.356, 5.844, 21.22], [0.372, 3.908, 20.282], [9.976, 9.629, 14.816], [0.534, 1.418, 16.497], [5.59, 9.952, 21.688], [2.346, 2.77, 16.372], [0.308, 6.562, 19.261], [10.546, 5.8, 17.272], [9.097, 8.146, 19.087], [5.542, 2.947, 20.61], [2.088, 8.283, 22.828], [3.644, 4.298, 16.495], [9.37, 7.494, 17.17], [0.501, 1.312, 20.415], [9.094, 7.376, 21.022], [9.085, 9.947, 21.702], [1.911, 8.029, 19.036], [6.396, 2.546, 14.512], [9.216, 10.118, 17.718], [3.49, 9.326, 11.721], [3.878, 3.13, 14.108], [5.332, 5.364, 18.378], [1.52, 7.624, 12.778], [8.596, 3.638, 11.1], [8.594, 9.136, 16.067], [9.639, 8.445, 12.854], [5.133, 4.558, 14.852], [3.874, 1.322, 16.454], [6.591, 10.119, 15.972], [0.151, 0.902, 14.34], [7.563, 2.769, 17.158], [7.225, 0.768, 18.348], [0.623, 5.546, 11.373], [1.722, 8.725, 11.074], [8.308, 3.999, 13.252], [9.475, 4.802, 15.748], [5.3, 0.962, 15.072]]}, "run_times": ["melt and quench of 2 cells with the learned potential PET-MAD, 64 runs (164 atoms): 2,049 to 6,253 s each on 4 vCPUs (AMD EPYC, Intel Xeon).", "r²SCAN relaxation in VASP, 128 runs (164 atoms): 1,185 to 4,456 s each on 16 vCPUs (AMD EPYC, Intel Xeon).", "HSE06 single point in VASP, 4 runs (164 atoms): 1,251 to 1,996 s each on 16 vCPUs (AMD EPYC, Intel Xeon)."]}